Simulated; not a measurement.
{"formula": "GaAlS3", "space_group": "Cmc2_1", "property": "relaxed structure and formation energy", "method": {"name": "r²SCAN+rVV10", "program": "dft", "known_error": "On layered crystals in our tests, it missed measured formation enthalpies by 0.08 eV per atom and volumes by 1.9% on average. Its competing phases and elements may have used one too. Put on one zero, their energies agreed within 0.13 meV per atom in nine of ten, but about one magnetic run in fifty ended in another state."}, "notes": ["The hull is built from a list of measured and predicted phases of these elements, in the same method. Most of those were relaxed by a learned potential and then loosely by DFT, which in a few left the potential's cell as it was.", "A label such as S1 counts that element's sites, in the structure's order.", "The gap in r²SCAN+rVV10 is typically 20 to 30% too narrow, by our tests."], "values": {"formation_energy_eV_per_atom": -1.035, "energy_above_hull_meV_per_atom": 5, "cohesive_energy_eV_per_atom": 4.24, "band_gap_eV": 2.9, "gap_is_direct": false, "least_direct_gap_eV": 3.03, "density_g_per_cm3": 3.28, "volume_Å3_per_atom": 19.56, "magnetic_order": "none", "dimensions_of_bonding": 2, "is_polar": true, "nearest_neighbours_Å": {"Ga–S": 2.22, "Al–S": 2.37}, "neighbours": {"Ga": "4 S (1 at 2.22, 2 at 2.27 and 1 at 2.33 Å) [GaS₄ tetrahedron, angles 97 to 124°]", "Al": "6 S at 2.37 to 2.50 Å [AlS₆ octahedron, angles 84 to 99°]", "S1": "1 Ga at 2.22 Å and 2 Al at 2.37 Å", "S2": "1 Ga at 2.33 Å and 3 Al (1 at 2.45 and 2 at 2.50 Å)", "S3": "2 Ga at 2.27 Å and 1 Al at 2.47 Å"}, "shortest_distances_of_other_pairs_Å": {"Ga–Al": 3.3, "Ga–Ga": 3.6, "Al–Al": 3.6}, "lowest_mixture_of_other_formulas": [{"formula": "Al2S3", "space_group": "I4_1/amd", "share_of_atoms": 0.5, "formation_energy_eV_per_atom": -1.26, "structure_is_from": "the Materials Project"}, {"formula": "Ga2S3", "space_group": "Cc", "share_of_atoms": 0.5, "formation_energy_eV_per_atom": -0.816, "structure_is_from": "the Materials Project"}], "energy_above_that_mixture_meV_per_atom": 2}, "structure": {"cell": {"a": 3.599, "b": 18.502, "c": 5.874}, "sites": [["Ga", "4a", 0, 0.1181, 0], ["Al", "4a", 0, 0.3294, 0.0599], ["S", "4a", 0, 0.1112, 0.3766], ["S", "4a", 0, 0.2263, 0.7971], ["S", "4a", 0, 0.4322, 0.3275]], "relaxed_in": "r²SCAN+rVV10", "before_relaxation": {"source": "a calculated one from the Alexandria database", "space_group": "Cmc2_1", "cell": {"a": 3.626, "b": 20.088, "c": 5.928}, "sites": [["Ga", "4a", 0, 0.1278, 0], ["Al", "4a", 0, 0.324, 0.0605], ["S", "4a", 0, 0.1209, 0.3775], ["S", "4a", 0, 0.228, 0.7955], ["S", "4a", 0, 0.4195, 0.3271]]}}, "notes_on_the_results": {"notes": ["DFT reaches this structure both by itself and after a learned potential has taken the relaxation's first steps. No distortion of lower symmetry was looked for, except any that an order of spins or orbitals brings, so the crystal may be unstable against one.", "Through its 4 S, Ga shares edges with 2 Al, and corners with 2 Ga (Ga–S–Ga 105°) and 3 Al. Through its 6 S, Al shares edges with 2 Ga and 2 Al, and corners with 3 Ga and 4 Al (Al–S–Al 132°).", "The strongest bonds, judged by their lengths, form layers, and the shortest contact between those is S–S at 3.78 Å.", "The formation energy is relative to α-Ga, fcc Al and orthorhombic S₈.", "The crystal lies 5 meV per atom above another structure of this formula, one built by analogy with a form of GaCrSe₃, in space group Pnma. That structure has a formation energy of −1.041 eV per atom and 20.5 Å³ per atom, and is listed with 20 atoms in its primitive cell. On its own mesh of k-points, that structure's gap is 3.2 eV in r²SCAN+rVV10.", "The relaxed crystal is itself among the listed phases, one from Alexandria.", "No moments survive from a start with parallel spins.", "The band gap is indirect, from a point near k = (0.05, 0, 0) to a point near k = (0, 1, 0.28). The least direct gap lies at Γ. Here k is in the reciprocal axes of the conventional cell."]}, "run_times": {"relaxation_and_ground_state": ["The learned potential PET-MAD, first guess at the structure, which DFT may not use (10 atoms): 26 s on 4 vCPUs (AMD EPYC).", "r²SCAN+rVV10 single point, 2 runs (10 atoms, 60 k-points, spin-polarised): 16 to 18 s each on 4 vCPUs (AMD EPYC).", "r²SCAN+rVV10 relaxation, 3 runs (10 atoms): from 15 s (36 k-points, 6 steps) to 23 s (60 k-points, 8 steps) on 4 vCPUs (AMD EPYC), summing to 59 s.", "r²SCAN+rVV10 relaxation (10 atoms, 240 k-points, 2 steps): 8 s on 16 vCPUs (AMD EPYC).", "r²SCAN+rVV10 single point with band energies, 3 runs (10 atoms, 60 k-points): from 12 s (bands at 14 k-points) to 16 s (bands at 63 k-points) on 4 vCPUs (AMD EPYC), summing to 40 s.", "Together these used 13 vCPU-minutes."]}}